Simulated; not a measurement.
{"material": "amorphous SiO₂/largely crystalline HfO₂ with an oxide layer of 50% Ba and 50% Po", "family": "dipole layers between amorphous silica and largely crystalline hafnia", "design": {"dopant": "Ba", "codopant": "Po", "share": 50}, "added_cations_1e14_per_cm2": {"Ba": 3.63, "Po": 3.63}, "method": "Learned potentials made this structure. NEP89 quenched the two films, and PET-MAD relaxed them, and then, with every mass set to 25 u, melted the middle of the stack at 5000 K, held it at 3200 K for 4.5 ps, cooled it to 1400 K in 9 ps and then to 100 K, and relaxed it. r²SCAN at 500 eV (PAW, Γ point, dipole correction) then relaxed it for up to 12 steps, towards 0.12 eV/Å. Atoms tagged 0 stayed where the potentials put them, and those tagged 2 moved as one body. The undoped stacks' and crystalline oxides' values were calculated beforehand in the DFT code, with the same PAW files. A threshold shift is the vacuum step of a blank, which is the same stack with a layer of HfO₂, less this stack's.", "check_against_measurements": "This method missed its check: for six elements, differences between mean shifts were 0.32 V off, where 0.25 was allowed and predicting no change gives 0.44. That supports a large change's direction, and not its size. The other quantities are unchecked. No measured shift was compared for Ba. No measured shift was compared for Po.", "limits": "There is no silicon channel, gate metal or fixed charge, and the layer was put at the interface by hand. The potentials have no explicit long-range electrostatics. PET-MAD's energies favour large dipoles more than r²SCAN's do, so it probably exaggerates differences between layers. The slab's free faces can set its gap. The melt's height is fixed by an assumed volume for each oxide, which the added thickness mostly repeats.", "note": "This is one small glass. Its step scatters from glass to glass by 0.6 to 1.2 V, depending on the layer, so only the mean of many is a prediction. A state's shares are as the DFT code divides it among the atoms, and another division would give other shares.", "zero_of_the_shifts": "The blank only adds HfO₂ to HfO₂, which should shift nothing, yet its vacuum step lies 0.26 ± 0.05 V from that of the stack with no layer, for an unknown cause. So the zero of these shifts is unsure by about that much, and those from the blank were mostly more negative than the measured ones.", "threshold_shift_of_all_cells_V": {"mean": -1.152, "standard_error": 0.073, "cells": 127, "mean_from_the_stack_with_no_layer": -0.888}, "r2SCAN": {"vacuum_step_hafnia_less_silica_eV": -0.568, "slab_gap_eV": 2.972, "highest_filled_state_shares": {"Si": 0.0, "O": 0.95, "Hf": 0.04, "Ba": 0.0, "Po": 0.0}, "lowest_empty_state_shares": {"Si": 0.03, "O": 0.49, "Hf": 0.01, "Ba": 0.01, "Po": 0.47}, "threshold_shift_V": -0.906, "largest_force_left_eV_per_angstrom": 0.132, "dopants": {"Ba": {"effective_coordination_number": 6.27, "oxygen_bond_angstrom": 2.759, "share_of_its_oxygens_on_Si": 0.27, "share_of_its_oxygens_on_Hf": 0.64}, "Po": {"effective_coordination_number": 3.42, "oxygen_bond_angstrom": 2.055, "share_of_its_oxygens_on_Si": 0.23, "share_of_its_oxygens_on_Hf": 0.54}}, "Si_O_Si_bridges": 44, "oxygens_on_one_Si": 8, "O_O_bonds": 0}, "structure_from_the_learned_potentials": {"cell_angstrom": [10.5, 10.5, 30.0], "elements": "Si Si O O O O O Si O O Si O O O Si O O O Si O O Si Si O O O O Si O O O O Si O Si O Si O Si O O O O O Si O Si Si Si O O Si Si O O O O O O Si O O O O O Si O Si Si O Si O O O O Hf O Hf Hf Hf O O O O O O Hf Hf Hf O O O Hf Hf Hf O O O O O Hf O O O O Hf Hf O O Hf O Hf O O O Hf Hf O O O Hf Hf O O Hf O Hf Hf O Hf O Hf O O O O O O O O O O O O Ba O Po O O O Ba Ba O Ba O O O O O O O Po Po Po", "tags": "00011101010000001100100100011011000111101101111110000000010110110001011022212212211211211212211211212222111122221212121212111122212211111111222211111111111111111111", "positions_angstrom": [[7.484, 8.54, 6.377], [7.099, 0.85, 6.365], [1.597, 6.34, 6.034], [6.768, 9.852, 13.963], [4.275, 6.209, 11.914], [8.511, 9.862, 11.943], [4.735, 9.194, 9.043], [1.572, 7.86, 11.322], [6.748, 2.186, 5.499], [0.24, 0.55, 11.209], [2.865, 2.581, 6.502], [6.34, 3.605, 7.609], [8.898, 7.745, 6.423], [1.711, 3.65, 6.065], [1.023, 4.974, 6.676], [5.766, 0.5, 7.265], [8.154, 4.555, 12.033], [2.139, 9.282, 15.362], [5.43, 6.338, 6.14], [4.28, 2.982, 5.861], [7.095, 2.497, 10.791], [6.027, 9.98, 8.515], [9.657, 0.68, 8.195], [10.188, 2.961, 11.613], [5.428, 6.012, 7.755], [2.886, 7.628, 7.991], [1.308, 4.886, 8.278], [4.08, 4.607, 11.89], [1.587, 6.466, 10.485], [9.919, 5.189, 6.484], [6.69, 0.229, 9.755], [4.082, 3.607, 16.16], [6.574, 5.019, 8.392], [10.076, 2.051, 8.99], [5.82, 3.424, 6.068], [1.916, 2.234, 10.368], [5.344, 10.05, 13.134], [5.555, 3.973, 12.235], [9.779, 4.551, 11.723], [6.456, 7.503, 5.71], [4.553, 1.755, 10.048], [9.947, 5.032, 10.168], [7.07, 8.876, 7.925], [1.88, 7.905, 12.916], [5.012, 7.079, 13.099], [6.484, 4.907, 9.977], [6.85, 4.025, 11.276], [5.981, 1.338, 10.663], [9.741, 9.807, 10.878], [3.097, 2.569, 8.101], [2.08, 8.963, 5.905], [1.762, 10.338, 6.735], [2.645, 7.499, 6.386], [8.332, 1.097, 7.385], [2.472, 10.2, 8.179], [7.482, 9.965, 5.565], [10.321, 6.966, 8.435], [2.546, 8.825, 10.423], [4.007, 6.961, 5.697], [0.583, 5.859, 9.374], [5.709, 0.732, 12.118], [2.395, 1.121, 5.981], [9.405, 10.002, 9.302], [3.62, 4.14, 10.393], [0.201, 0.15, 7.065], [9.241, 6.435, 7.313], [7.943, 5.784, 8.005], [0.333, 2.012, 10.476], [3.154, 8.936, 8.913], [0.016, 8.416, 11.18], [3.292, 2.712, 9.687], [5.884, 4.93, 5.412], [5.571, 4.217, 22.571], [5.574, 7.717, 22.564], [8.099, 0.724, 22.765], [0.872, 7.82, 20.37], [8.096, 7.722, 22.762], [4.315, 0.717, 24.148], [6.122, 0.807, 20.027], [9.564, 4.219, 24.16], [2.845, 7.714, 22.755], [0.258, 7.164, 18.534], [5.26, 7.39, 18.859], [0.324, 0.73, 22.567], [4.428, 2.226, 20.119], [2.613, 4.376, 18.923], [4.316, 4.215, 24.154], [2.162, 7.212, 15.032], [3.549, 6.227, 18.592], [5.605, 2.469, 24.528], [6.41, 10.012, 18.405], [0.32, 4.217, 22.577], [9.565, 7.72, 24.149], [2.589, 3.572, 14.898], [0.969, 4.049, 20.139], [3.165, 2.463, 24.583], [0.778, 0.604, 19.043], [6.9, 2.46, 21.01], [0.356, 9.472, 24.511], [1.166, 5.886, 20.94], [1.733, 9.468, 23.044], [0.322, 7.716, 22.567], [2.849, 0.72, 22.758], [3.166, 9.465, 24.569], [8.309, 0.864, 19.532], [4.275, 2.926, 18.119], [6.079, 4.203, 20.4], [10.487, 4.227, 18.35], [8.415, 5.975, 24.582], [9.568, 0.721, 24.152], [5.575, 0.727, 22.569], [1.729, 2.467, 23.057], [2.987, 7.499, 20.015], [5.604, 9.468, 24.516], [3.136, 4.051, 13.08], [6.981, 5.97, 23.054], [10.046, 0.455, 20.536], [8.096, 4.22, 22.774], [8.148, 0.423, 15.888], [3.166, 5.97, 24.58], [4.935, 8.263, 20.58], [6.983, 9.472, 23.052], [1.813, 2.39, 20.935], [7.37, 8.151, 16.491], [0.046, 5.804, 16.972], [10.165, 10.102, 14.215], [4.313, 7.714, 24.144], [1.728, 5.964, 23.056], [8.417, 9.471, 24.58], [2.719, 0.853, 19.912], [0.355, 5.972, 24.528], [6.981, 2.471, 23.059], [6.65, 9.393, 20.927], [6.484, 6.648, 13.529], [4.16, 0.128, 14.074], [6.524, 6.043, 20.988], [9.839, 2.699, 20.298], [0.244, 7.394, 15.665], [8.72, 5.58, 16.547], [1.663, 9.651, 20.95], [8.417, 2.47, 24.588], [5.604, 5.969, 24.52], [0.357, 2.467, 24.531], [2.845, 4.216, 22.771], [6.2, 5.731, 15.963], [1.464, 5.063, 15.512], [2.039, 10.483, 13.766], [3.124, 1.327, 18.033], [2.882, 6.888, 16.897], [4.297, 10.092, 20.171], [7.937, 7.364, 19.156], [8.989, 7.284, 13.655], [6.212, 2.304, 18.335], [10.492, 9.692, 16.962], [4.951, 8.626, 12.516], [7.828, 4.478, 19.405], [5.082, 4.808, 18.717], [1.773, 1.746, 14.788], [9.692, 8.997, 20.273], [10.461, 5.43, 12.818], [4.093, 6.896, 14.439], [6.384, 9.862, 16.442], [8.677, 2.842, 18.603], [8.491, 0.598, 13.74]]}, "structure_after_r2SCAN": {"cell_angstrom": [10.5, 10.5, 30.0], "elements": "Si Si O O O O O Si O O Si O O O Si O O O Si O O Si Si O O O O Si O O O O Si O Si O Si O Si O O O O O Si O Si Si Si O O Si Si O O O O O O Si O O O O O Si O Si Si O Si O O O O Hf O Hf Hf Hf O O O O O O Hf Hf Hf O O O Hf Hf Hf O O O O O Hf O O O O Hf Hf O O Hf O Hf O O O Hf Hf O O O Hf Hf O O Hf O Hf Hf O Hf O Hf O O O O O O O O O O O O Ba O Po O O O Ba Ba O Ba O O O O O O O Po Po Po", "tags": "00011101010000001100100100011011000111101101111110000000010110110001011022212212211211211212211211212222111122221212121212111122212211111111222211111111111111111111", "positions_angstrom": [[7.484, 8.54, 6.377], [7.099, 0.85, 6.365], [1.597, 6.34, 6.034], [6.759, 9.868, 13.914], [4.257, 6.26, 11.759], [8.463, 9.899, 11.876], [4.735, 9.194, 9.043], [1.52, 7.866, 11.266], [6.748, 2.186, 5.499], [0.235, 0.539, 11.178], [2.865, 2.581, 6.502], [6.34, 3.605, 7.609], [8.898, 7.745, 6.423], [1.711, 3.65, 6.065], [1.023, 4.974, 6.676], [5.766, 0.5, 7.265], [8.14, 4.546, 12.038], [2.083, 9.32, 15.275], [5.43, 6.338, 6.14], [4.28, 2.982, 5.861], [7.083, 2.536, 10.751], [6.027, 9.98, 8.515], [9.657, 0.68, 8.195], [10.187, 2.958, 11.614], [5.428, 6.012, 7.755], [2.886, 7.628, 7.991], [1.308, 4.886, 8.278], [4.053, 4.663, 11.779], [1.568, 6.457, 10.468], [9.919, 5.189, 6.484], [6.685, 0.248, 9.742], [3.92, 3.646, 15.895], [6.574, 5.019, 8.392], [10.076, 2.051, 8.99], [5.82, 3.424, 6.068], [1.918, 2.243, 10.376], [5.358, 10.057, 13.056], [5.503, 3.998, 12.183], [9.764, 4.548, 11.724], [6.456, 7.503, 5.71], [4.535, 1.754, 10.055], [9.93, 5.019, 10.161], [7.07, 8.876, 7.925], [1.833, 7.935, 12.843], [4.967, 7.12, 12.964], [6.491, 4.949, 9.975], [6.831, 4.052, 11.269], [5.982, 1.367, 10.641], [9.708, 9.81, 10.849], [3.097, 2.569, 8.101], [2.08, 8.963, 5.905], [1.762, 10.338, 6.735], [2.645, 7.499, 6.386], [8.332, 1.097, 7.385], [2.472, 10.2, 8.179], [7.482, 9.965, 5.565], [10.321, 6.966, 8.435], [2.515, 8.834, 10.401], [4.007, 6.961, 5.697], [0.565, 5.845, 9.369], [5.739, 0.793, 12.109], [2.395, 1.121, 5.981], [9.388, 9.995, 9.271], [3.626, 4.171, 10.286], [0.201, 0.15, 7.065], [9.241, 6.435, 7.313], [7.943, 5.784, 8.005], [0.334, 2.012, 10.474], [3.154, 8.936, 8.913], [-0.032, 8.408, 11.118], [3.287, 2.714, 9.674], [5.884, 4.93, 5.412], [5.277, 4.315, 22.353], [5.28, 7.816, 22.346], [7.805, 0.822, 22.547], [0.628, 7.914, 20.164], [7.802, 7.82, 22.544], [4.021, 0.815, 23.93], [5.888, 0.85, 19.79], [9.271, 4.318, 23.942], [2.551, 7.812, 22.537], [0.024, 7.236, 18.328], [5.027, 7.388, 18.733], [0.03, 0.828, 22.349], [4.184, 2.338, 19.845], [2.264, 4.52, 18.722], [4.022, 4.314, 23.936], [2.066, 7.242, 14.891], [3.31, 6.256, 18.435], [5.311, 2.568, 24.31], [6.335, 9.87, 18.321], [0.026, 4.316, 22.359], [9.271, 7.819, 23.931], [2.417, 3.633, 14.694], [0.691, 4.154, 19.957], [2.871, 2.561, 24.365], [0.48, 0.788, 18.85], [6.625, 2.554, 20.753], [0.062, 9.57, 24.293], [0.904, 5.994, 20.734], [1.439, 9.566, 22.826], [0.029, 7.814, 22.348], [2.555, 0.819, 22.54], [2.872, 9.564, 24.351], [8.053, 0.959, 19.325], [4.086, 2.881, 17.822], [5.804, 4.295, 20.195], [10.187, 4.289, 18.146], [8.121, 6.074, 24.364], [9.274, 0.82, 23.934], [5.282, 0.826, 22.351], [1.435, 2.566, 22.839], [2.717, 7.61, 19.789], [5.31, 9.567, 24.298], [3.038, 4.147, 12.918], [6.687, 6.068, 22.836], [9.774, 0.56, 20.35], [7.802, 4.319, 22.556], [8.106, 0.599, 15.813], [2.872, 6.068, 24.362], [4.637, 8.366, 20.37], [6.69, 9.57, 22.834], [1.557, 2.506, 20.72], [7.17, 8.323, 16.269], [-0.148, 5.859, 16.766], [10.103, 10.127, 14.106], [4.02, 7.813, 23.926], [1.434, 6.063, 22.838], [8.124, 9.569, 24.362], [2.454, 0.972, 19.698], [0.061, 6.07, 24.31], [6.687, 2.57, 22.841], [6.361, 9.481, 20.738], [6.406, 6.626, 13.414], [4.133, 0.08, 13.978], [6.33, 6.099, 20.767], [9.546, 2.821, 20.117], [0.163, 7.463, 15.517], [8.578, 5.66, 16.174], [1.401, 9.771, 20.711], [8.123, 2.568, 24.37], [5.31, 6.067, 24.302], [0.063, 2.565, 24.313], [2.551, 4.315, 22.553], [5.989, 5.897, 15.925], [1.339, 5.118, 15.396], [2.038, 10.482, 13.688], [2.792, 1.408, 17.798], [2.835, 6.944, 16.711], [4.045, 10.193, 19.862], [7.69, 7.539, 18.982], [8.846, 7.298, 13.616], [5.857, 1.975, 17.88], [10.402, 9.75, 16.827], [4.982, 8.66, 12.368], [7.435, 4.459, 18.979], [4.792, 4.771, 18.487], [1.718, 1.763, 14.595], [9.459, 9.11, 20.028], [10.449, 5.431, 12.813], [4.015, 6.978, 14.278], [6.298, 10.096, 16.385], [8.499, 2.885, 18.387], [8.445, 0.612, 13.668]]}, "run_times": ["melt and quench of 2 cells with the learned potential PET-MAD, 64 runs (164 atoms): 2,503 to 6,316 s each on 4 vCPUs (AMD EPYC, Intel Xeon).", "r²SCAN relaxation, 127 runs (164 atoms): 469 to 2,619 s each on 16 vCPUs (AMD EPYC, Intel Xeon).", "HSE06 single point, 4 runs (164 atoms): 750 to 1,124 s each on 16 vCPUs (AMD EPYC, Intel Xeon)."]}